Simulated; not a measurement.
{"formula": "MnIn2GaO6", "space_group": "P1", "property": "refractive index and optical absorption", "method": {"name": "r²SCAN+U by independent particles, moved to HSE06's gap, without excitons, local fields, phonons or spin–orbit coupling", "program": "dft", "known_error": "We have no test on magnets, and in our tests on 54 other crystals with direct gaps over 1.2 eV, it missed the refractive index measured below the gap by 3% on average."}, "notes": ["In a magnet one shift for all transitions is crude, and those within an ion's own shell, which colour many such crystals, are missing.", "Spin–orbit coupling, which is left out, may change the gap and this spectrum.", "The onsets share the error of HSE06's gap. In our tests on 44 magnetic insulators of 3d metals, HSE06 missed the measured gap, mostly an edge of absorption, by 0.7 eV on average, and was usually too wide.", "The remaining notes are on the crystal's structure and ground state.", "In our tests on oxides, the gap in r²SCAN with a U missed measured ones by 0.5 eV on average, and was about as often too wide as too narrow.", "r²SCAN+U can choose the wrong magnetic order, or give one to a crystal that really has none."], "caution": "The crystal's structure or ground state is in some doubt; see the notes after the results.", "values": {"refractive_index_at_long_wavelengths": 2.08, "electronic_permittivity": 4.32, "refractive_index_at_589_nm": 2.15, "refractive_index_at_589_nm_by_polarisation": {"at 64° from b": 2.05, "at 6° from c": 2.18, "at 23° from a": 2.23}, "birefringence_at_long_wavelengths": 0.152, "birefringence_at_589_nm": 0.172, "abbe_number": 16, "onset_of_direct_absorption_at_1_per_μm_eV": 2.89, "onset_above_band_gap_eV": 0.0, "onset_of_direct_absorption_at_10_per_μm_eV": 4.17, "direct_absorption_at_589_nm_per_μm": 0, "efficiency_of_an_ideal_solar_cell_0.5_μm_thick_by_direct_absorption_percent": 4.4}, "structure": {"cell": {"a": 5.204, "b": 5.278, "c": 5.481, "alpha": 62.02, "beta": 89.69, "gamma": 61.61}, "sites": [["Mn", "1a", 0, 0, 0], ["In", "1a", 0.2127, 0.5654, 0.6409], ["In", "1a", 0.7158, 0.563, 0.1394], ["Ga", "1a", 0.4979, 0.9966, 0.4933], ["O", "1a", 0.1308, 0.0841, 0.2827], ["O", "1a", 0.2781, 0.0815, 0.7964], ["O", "1a", 0.402, 0.4488, 0.3183], ["O", "1a", 0.6161, 0.5213, 0.776], ["O", "1a", 0.7864, 0.837, 0.2881], ["O", "1a", 0.8882, 0.8326, 0.8006]], "relaxed_in": "r²SCAN+U (U = 1.7 eV on Mn)", "starting_structure": "a calculated one from the Alexandria database"}, "ground_state": {"method": "r²SCAN+U", "program": "dft", "energy_above_hull_meV_per_atom": 57, "magnetic_order": "antiferromagnetic", "kind_of_order_is_decided_in_this_method": false}, "notes_on_the_results": {"notes": ["Every transition is moved up by 1.25 eV, which makes the least direct gap 2.89 eV, as in HSE06. That is also its band gap.", "The transition across r²SCAN+U's least direct gap is weak: its Kane energy 2|p|²/m is 0.09 eV, as a mean over polarisations. No transition at that point up to 3.0 eV higher has a mean Kane energy of 1 eV.", "The polarisations' onsets lie close together: their spread, from where one reaches 1 per μm to where all do, is 0.06 eV.", "Up to 10 eV, the mean ε₂, smoothed by 0.1 eV, has peaks of 0.82 at 3.0 eV, 2.6 at 4.5 eV and 3.8 at 7.8 eV.", "Sunlight (AM1.5G) offers 2.5 mA/cm² above the band gap of 2.89 eV, of which a film 500 nm thick on a mirror, with no reflection at its front, absorbs 1.9. With only the radiative loss of a perfect absorber with that gap, a film's efficiency would be 4.4%.", "The remaining notes are on the crystal's structure and ground state.", "The magnetic order is undecided, since the lowest states are too close to rank with confidence.", "The gap depends on the order: in r²SCAN+U and on the same k-points, another state, with a net moment of 4.0 μB per formula unit, has a gap that is 0.30 eV narrower."]}, "run_times": {"this_property": ["HSE06 single point with band energies (20 atoms, 32 k-points, bands at 2 k-points, spin-polarised): 67 s on 16 vCPUs (AMD EPYC).", "r²SCAN+U single point with independent-particle optics (20 atoms, 196 k-points, 153 bands, k·p interpolation between the k-points, spin-polarised): 2.4 min on 16 vCPUs (AMD EPYC).", "r²SCAN+U single point with independent-particle optics (20 atoms, 196 k-points, 1 k-point for the optics, 38 empty bands, spin-polarised): 2.0 min on 16 vCPUs (AMD EPYC).", "Together these used 88 vCPU-minutes."]}}